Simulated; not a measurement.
{"formula": "KAlTe2", "space_group": "I4/mcm", "property": "relaxed structure and formation energy", "method": {"name": "r²SCAN+rVV10", "program": "dft", "known_error": "On compounds with a large volume per atom in our tests, it missed measured formation enthalpies by 0.06 eV per atom and volumes by 1.7% on average. Its competing phases and elements may have used one too. Put on one zero, their energies agreed within 0.13 meV per atom in nine of ten, but about one magnetic run in fifty ended in another state."}, "notes": ["A learned potential took the relaxation's first steps, and DFT finished it. No distortion of lower symmetry was looked for, except any that an order of spins or orbitals brings, so the crystal may be unstable against one.", "The values with spin–orbit coupling rest on a further run, with no atom moved. All the others leave it out.", "The hull is built from a list of measured and predicted phases of these elements, in the same method. Most of those were relaxed by a learned potential and then loosely by DFT, which in a few left the potential's cell as it was.", "The formation energy is relative to bcc K, fcc Al and trigonal Te.", "The gap in r²SCAN+rVV10 is typically 20 to 30% too narrow, by our tests.", "With spin–orbit coupling a gap in r²SCAN+rVV10 is usually too narrow, so it needn't be nearer the real one than the gap without."], "values": {"formation_energy_eV_per_atom": -0.953, "energy_above_hull_meV_per_atom": 0, "cohesive_energy_eV_per_atom": 3.37, "band_gap_eV": 2.1, "gap_is_direct": false, "least_direct_gap_eV": 2.18, "density_g_per_cm3": 4.21, "volume_Å3_per_atom": 31.71, "magnetic_order": "none", "formation_energy_with_spin_orbit_eV_per_atom": -0.945, "band_gap_with_spin_orbit_eV": 1.94, "least_direct_gap_with_spin_orbit_eV": 2.17, "dimensions_of_bonding": 3, "is_polar": false, "nearest_neighbours_Å": {"Al–Te": 2.65, "K–K": 3.46}, "neighbours": {"K": "2 K at 3.46 Å and 8 Te at 3.63 Å", "Al": "4 Te at 2.65 Å [AlTe₄ tetrahedron, angles 98 to 115°]", "Te": "2 Al at 2.65 Å (82° apart) and 4 K at 3.63 Å"}, "shortest_distances_of_other_pairs_Å": {"Al–Al": 3.46}, "lowest_mixture_of_other_formulas": [{"formula": "K3AlTe3", "space_group": "Cmce", "share_of_atoms": 0.583, "formation_energy_eV_per_atom": -1.114, "structure_is_by_analogy": true}, {"formula": "Al2Te3", "space_group": "P2_1/c", "share_of_atoms": 0.417, "formation_energy_eV_per_atom": -0.526, "structure_is_from": "the Materials Project"}], "energy_above_that_mixture_meV_per_atom": -84}, "structure": {"cell": {"a": 8.559, "c": 6.927}, "sites": [["K", "4a", 0, 0, 0.25], ["Al", "4b", 0, 0.5, 0.25], ["Te", "8h", 0.1654, 0.6654, 0]], "relaxed_in": "r²SCAN+rVV10", "before_relaxation": {"source": "a calculated one from the Materials Project", "space_group": "I4/mcm", "cell": {"a": 8.682, "c": 6.979}, "sites": [["K", "4a", 0, 0, 0.25], ["Al", "4b", 0, 0.5, 0.25], ["Te", "8h", 0.1626, 0.6626, 0]]}}, "notes_on_the_results": {"notes": ["Through its 4 Te, Al shares edges with 2 Al. That count leaves out K.", "Another structure of this formula, one from the Materials Project in space group C2/c, lies 11 meV per atom above the crystal.", "The relaxed crystal is itself among the listed phases, one from the Materials Project, and the Materials Project or the COD lists a sample in its space group.", "No moments survive from a start with parallel spins.", "The band gap is indirect, from a point near k = (0.26, 0.26, 0) to the zone-boundary point k = (1, 0, 0). The least direct gap lies at the zone-boundary point k = (1, 0, 0). Here k is in the reciprocal axes of the conventional cell."]}, "run_times": {"relaxation_and_ground_state": ["r²SCAN+rVV10 single point, 3 runs (8 atoms): from 6 s (3×3×3 k-mesh) to 13 s (32 k-points, spin-polarised) on 4 vCPUs (Intel Xeon), summing to 27 s.", "r²SCAN+rVV10 relaxation (8 atoms, 32 k-points, 6 steps): 16 s on 4 vCPUs (Intel Xeon Platinum 8488C).", "r²SCAN+rVV10 single point with band energies, 2 runs (8 atoms, 32 k-points): 7 s (bands at 36 k-points) and 7 s (bands at 12 k-points) on 4 vCPUs.", "r²SCAN+rVV10+SOC single point with band energies, 2 runs (8 atoms, 3×3×3 k-mesh): 12 s (bands at 8 k-points) and 13 s (with a search for the band edges over many further k-points) on 4 vCPUs (Intel Xeon 6975P-C).", "Together these used 5.5 vCPU-minutes."]}}